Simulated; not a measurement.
{"material": "amorphous Ta₀.₇Al₀.₃O₁.₈₉N₀.₂₁ on 4H-SiC", "family": "amorphous insulators on GaN and silicon carbide", "design": {"channel": "4H-SiC", "host": "Ta", "guest": "Al", "share": 0.3, "nitrogen": 0.1}, "what": "one cell of amorphous Ta₀.₇Al₀.₃O₁.₈₉N₀.₂₁", "formula": "Al10Ta23N7O62", "method": "Quenched from the melt with the learned potential PET-MAD, which also gave the vibrations, and relaxed with its cell in r²SCAN (our DFT code). The gap with vibrations is from one snapshot, so its difference from the gap at rest is noisy. A gap is at Γ. It passes over one filled level for every 20 anions, and up to as many empty ones that are spread over fewer than ten atoms. The optical permittivity is from r²SCAN in VASP.", "check_against_measurements": {"summary": "Barriers for holes were compared with 18 photoemission values from three groups, mostly of simple oxides on GaN. A change of insulator within one group's values was 0.63 eV off, against 1.03 eV for predicting no change, but among the metal oxides alone it was hardly better than predicting no change. Barriers for electrons failed the same check (1.6 eV off, no better than no change), and oxynitrides, the interface's own dipole and the other properties are unchecked.", "properties": {"barrier for holes": {"bar": "missed, with an error in a change of 0.63 eV, where 0.5 was allowed and predicting no change gives 1.03", "least_change_taken_as_resolved": "0.65 eV"}}, "failed": {"barrier for electrons": "an error in a change of 1.63 eV, against a bar of 0.50 and 1.60 for predicting no change"}}, "known_limit": "Against 12 measured cases on GaN and SiC, ten of this method's conduction edges were within about 0.8 eV, as often high as low. MgO's was about 3 eV too low, and that of an oxide of Al and Ti 1.5 eV too high. So a change in the barrier for electrons between insulators was no better than predicting none.", "caveats": ["By our own rule, a cell is partly crystallised if its cations' strongest Bragg peak is over half a perfect crystal's. Glassy ones have 0.15 to 0.4 of it, and some lie between.", "The hybrid's gaps of these glasses can miss those of real films by about 2 eV either way. Silica's is 9.9 eV against a measured 8.9 (Afanas'ev and Stesmans, 2000), and MgO's barriers on GaN are 2.3 eV for holes and 0.1 for electrons, against a measured 1.2 and 2.8 (Supardan and colleagues, 2019)."], "quench_ps": 13.8, "partly_crystallised": false, "density_g_cm3": 6.098, "optical_permittivity_zz": 3.784, "gap_ev": {"r2scan": 3.489, "hse06": 4.47, "dielectric_dependent_pbe0": 5.353, "dielectric_dependent_pbe0_with_vibrations": 5.14}, "cations": {"Al": {"anions_around": 4.3, "median_bond_angstrom": 1.792}, "Ta": {"anions_around": 5.304, "median_bond_angstrom": 1.958}}, "largest_force_left_ev_angstrom": 0.048, "structure_from_learned_potential": {"lattice_angstrom": [[11.424, 0.0, 0.0], [0.0, 11.424, 0.0], [0.0, 0.0, 11.424]], "sites_fractional": [["O", 0.0644, 0.7784, 0.0593], ["Al", 0.342, 0.6856, 0.28], ["Ta", 0.3854, 0.9719, 0.2641], ["O", 0.6533, 0.7441, 0.2825], ["Al", 0.2792, 0.0508, 0.6491], ["O", 0.7148, 0.8772, 0.4887], ["O", 0.8832, 0.4, 0.4108], ["Al", 0.8077, 0.2747, 0.3562], ["O", 0.5995, 0.0675, 0.6107], ["O", 0.755, 0.2737, 0.9894], ["Ta", 0.6541, 0.0354, 0.4569], ["O", 0.33, 0.7671, 0.4187], ["O", 0.6921, 0.3182, 0.261], ["O", 0.6597, 0.4069, 0.4606], ["O", 0.0889, 0.6022, 0.8206], ["Ta", 0.3023, 0.2239, 0.8333], ["O", 0.297, 0.5142, 0.7251], ["N", 0.2897, 0.1715, 0.9954], ["Ta", 0.1601, 0.4098, 0.0179], ["O", 0.2268, 0.9405, 0.2561], ["O", 0.048, 0.5269, 0.032], ["Ta", 0.7813, 0.1007, 0.9452], ["O", 0.8252, 0.4988, 0.6316], ["O", 0.0134, 0.2524, 0.5371], ["N", 0.7858, 0.1539, 0.4749], ["O", 0.5239, 0.5741, 0.7151], ["O", 0.7866, 0.0266, 0.0872], ["O", 0.5836, 0.1697, 0.0903], ["O", 0.21, 0.1891, 0.6857], ["O", 0.4463, 0.6011, 0.1892], ["Ta", 0.7795, 0.5245, 0.4833], ["Ta", 0.611, 0.7054, 0.6586], ["Ta", 0.0871, 0.1216, 0.0247], ["N", 0.1551, 0.3255, 0.8583], ["O", 0.9361, 0.953, 0.6071], ["O", 0.1672, 0.9494, 0.6862], ["O", 0.7792, 0.7587, 0.6666], ["Ta", 0.6781, 0.6055, 0.9626], ["O", 0.6435, 0.7394, 0.8301], ["Ta", 0.5282, 0.3078, 0.4368], ["O", 0.1966, 0.7139, 0.2279], ["O", 0.437, 0.0056, 0.1122], ["O", 0.3079, 0.483, 0.955], ["O", 0.5036, 0.5525, 0.9557], ["O", 0.6243, 0.734, 0.0521], ["Ta", 0.419, 0.176, 0.1079], ["Al", 0.0448, 0.3971, 0.4617], ["O", 0.9785, 0.0386, 0.3828], ["O", 0.6807, 0.2924, 0.7064], ["Ta", 0.8074, 0.806, 0.8202], ["Al", 0.41, 0.8696, 0.5006], ["O", 0.1104, 0.0265, 0.8909], ["Ta", 0.6539, 0.3275, 0.1043], ["Ta", 0.9366, 0.1009, 0.5275], ["N", 0.8431, 0.6798, 0.9414], ["Ta", 0.5592, 0.1866, 0.7263], ["O", 0.0699, 0.8046, 0.3843], ["O", 0.3628, 0.1473, 0.258], ["Ta", 0.0574, 0.2915, 0.7174], ["O", 0.0908, 0.4322, 0.6233], ["O", 0.4758, 0.2702, 0.5818], ["N", 0.8268, 0.9707, 0.8417], ["O", 0.4792, 0.3542, 0.0968], ["O", 0.987, 0.1308, 0.7116], ["Ta", 0.425, 0.4858, 0.8155], ["Al", 0.5446, 0.7251, 0.1753], ["O", 0.5032, 0.944, 0.3895], ["O", 0.687, 0.4935, 0.0862], ["Al", 0.1552, 0.5596, 0.6911], ["O", 0.6457, 0.6238, 0.5202], ["Ta", 0.0106, 0.6726, 0.9458], ["Al", 0.4069, 0.4943, 0.0818], ["O", 0.4234, 0.8105, 0.2148], ["Al", 0.2669, 0.4202, 0.3132], ["Ta", 0.0237, 0.9649, 0.7551], ["Ta", 0.0912, 0.8431, 0.2199], ["O", 0.5677, 0.1603, 0.3788], ["O", 0.6316, 0.1173, 0.8568], ["O", 0.941, 0.1573, 0.9615], ["O", 0.3331, 0.996, 0.5236], ["Ta", 0.7802, 0.8068, 0.3522], ["O", 0.2691, 0.4352, 0.1551], ["N", 0.043, 0.0119, 0.1416], ["Ta", 0.1589, 0.6734, 0.4358], ["O", 0.883, 0.1992, 0.2442], ["N", 0.4439, 0.3158, 0.8151], ["O", 0.1711, 0.6776, 0.5965], ["O", 0.151, 0.3483, 0.3687], ["Al", 0.7806, 0.402, 0.7483], ["O", 0.097, 0.2796, 0.0927], ["O", 0.0525, 0.554, 0.4317], ["O", 0.9085, 0.8483, 0.2426], ["O", 0.7105, 0.495, 0.8431], ["O", 0.3922, 0.0955, 0.7541], ["O", 0.9175, 0.343, 0.779], ["O", 0.2799, 0.5654, 0.3659], ["Ta", 0.892, 0.0396, 0.2272], ["O", 0.4991, 0.8105, 0.612], ["O", 0.4103, 0.3716, 0.3512], ["O", 0.8422, 0.6633, 0.4099], ["O", 0.7468, 0.9839, 0.3078], ["O", 0.9877, 0.806, 0.8163]]}, "structure_after_r2scan": {"lattice_angstrom": [[11.392, -0.113, -0.135], [-0.113, 11.304, -0.126], [-0.135, -0.126, 11.68]], "sites_fractional": [["O", 0.0621, 0.7801, 0.0568], ["Al", 0.3423, 0.6845, 0.2722], ["Ta", 0.3927, 0.9728, 0.2569], ["O", 0.6562, 0.7345, 0.2808], ["Al", 0.28, 0.0526, 0.6449], ["O", 0.7107, 0.8752, 0.486], ["O", 0.8851, 0.3994, 0.4283], ["Al", 0.8064, 0.2741, 0.3669], ["O", 0.5953, 0.0682, 0.607], ["O", 0.776, 0.2822, 0.001], ["Ta", 0.6553, 0.0341, 0.4604], ["O", 0.3323, 0.7678, 0.4092], ["O", 0.7071, 0.3219, 0.257], ["O", 0.663, 0.399, 0.4582], ["O", 0.0755, 0.6229, 0.8043], ["Ta", 0.3034, 0.2193, 0.8345], ["O", 0.2895, 0.5287, 0.7421], ["N", 0.3052, 0.1793, 0.9956], ["Ta", 0.1611, 0.4045, 0.0146], ["O", 0.2331, 0.9415, 0.2455], ["O", 0.054, 0.5275, 0.0143], ["Ta", 0.7492, 0.1062, 0.9682], ["O", 0.8183, 0.5115, 0.6423], ["O", 0.0208, 0.2474, 0.5394], ["N", 0.7895, 0.1509, 0.4815], ["O", 0.5208, 0.5662, 0.7131], ["O", 0.7823, 0.0286, 0.1048], ["O", 0.6033, 0.1704, 0.0678], ["O", 0.2082, 0.1878, 0.6852], ["O", 0.4458, 0.5983, 0.1851], ["Ta", 0.7795, 0.5257, 0.4926], ["Ta", 0.6037, 0.7041, 0.6564], ["Ta", 0.0702, 0.1156, 0.0221], ["N", 0.1553, 0.32, 0.8581], ["O", 0.9393, 0.9482, 0.6136], ["O", 0.1764, 0.9423, 0.6875], ["O", 0.7604, 0.7776, 0.6702], ["Ta", 0.6796, 0.6075, 0.9615], ["O", 0.6382, 0.723, 0.8301], ["Ta", 0.5228, 0.3064, 0.4376], ["O", 0.1979, 0.7135, 0.2172], ["O", 0.4533, 0.0032, 0.1105], ["O", 0.3096, 0.473, 0.9588], ["O", 0.5049, 0.5458, 0.9589], ["O", 0.6239, 0.7365, 0.051], ["Ta", 0.4338, 0.1732, 0.1012], ["Al", 0.0496, 0.3955, 0.4651], ["O", 0.9794, 0.0289, 0.3914], ["O", 0.6763, 0.2998, 0.6942], ["Ta", 0.7948, 0.813, 0.8262], ["Al", 0.4088, 0.8723, 0.4961], ["O", 0.1239, 0.0376, 0.8878], ["Ta", 0.6689, 0.339, 0.1059], ["Ta", 0.9401, 0.0953, 0.5306], ["N", 0.8414, 0.6806, 0.941], ["Ta", 0.5545, 0.1935, 0.7183], ["O", 0.0789, 0.803, 0.3775], ["O", 0.3741, 0.1482, 0.2472], ["Ta", 0.0581, 0.2937, 0.7153], ["O", 0.0933, 0.4362, 0.624], ["O", 0.465, 0.2673, 0.5753], ["N", 0.7716, 0.9678, 0.8675], ["O", 0.4917, 0.3509, 0.1028], ["O", 0.9875, 0.1298, 0.7145], ["Ta", 0.4239, 0.4883, 0.8175], ["Al", 0.5475, 0.7214, 0.1718], ["O", 0.5009, 0.9479, 0.3893], ["O", 0.6962, 0.504, 0.0915], ["Al", 0.1543, 0.5716, 0.6884], ["O", 0.6395, 0.6178, 0.5234], ["Ta", 0.0082, 0.6754, 0.9399], ["Al", 0.409, 0.4847, 0.0825], ["O", 0.4288, 0.809, 0.212], ["Al", 0.265, 0.4146, 0.3089], ["Ta", 0.0369, 0.9675, 0.7525], ["Ta", 0.0928, 0.8415, 0.2165], ["O", 0.5763, 0.1636, 0.3776], ["O", 0.6204, 0.138, 0.8516], ["O", 0.9238, 0.1304, 0.9589], ["O", 0.3295, 0.9966, 0.5215], ["Ta", 0.7813, 0.8051, 0.3531], ["O", 0.2695, 0.4257, 0.1538], ["N", 0.0388, 0.0105, 0.1437], ["Ta", 0.166, 0.6732, 0.4321], ["O", 0.8899, 0.1964, 0.2645], ["N", 0.4395, 0.3179, 0.8063], ["O", 0.1831, 0.6812, 0.5896], ["O", 0.1519, 0.3447, 0.3713], ["Al", 0.7792, 0.4052, 0.7492], ["O", 0.0893, 0.274, 0.0841], ["O", 0.0576, 0.5521, 0.4307], ["O", 0.9087, 0.8439, 0.2458], ["O", 0.7089, 0.4819, 0.8547], ["O", 0.3903, 0.0936, 0.7522], ["O", 0.9183, 0.3465, 0.7712], ["O", 0.2792, 0.5646, 0.3554], ["Ta", 0.8914, 0.0367, 0.2337], ["O", 0.4921, 0.8078, 0.6073], ["O", 0.4096, 0.371, 0.348], ["O", 0.8412, 0.6649, 0.4227], ["O", 0.7475, 0.9793, 0.3141], ["O", 0.974, 0.8287, 0.8278]]}, "run_times": ["r²SCAN and HSE06 on the channel's crystal in our DFT code (8 atoms): 8 s on 16 vCPUs (Intel Xeon).", "melt, quench and vibrations of the glass with PET-MAD, 6 runs (102 atoms): 2,187 to 3,170 s each on 4 vCPUs (AMD EPYC).", "r²SCAN relaxation of the glass in our DFT code, 6 runs (102 atoms): 123 to 400 s each on 16 vCPUs (AMD EPYC, Intel Xeon).", "levels of the glass in our DFT code, once with HSE06 and twice with dielectric-dependent PBE0, 6 runs (102 atoms): 228 to 389 s each on 16 vCPUs (AMD EPYC, Intel Xeon).", "melt and quench of the insulator on the channel with PET-MAD, 10 runs (272 atoms): 1,093 to 1,656 s each on 16 vCPUs (AMD EPYC, Intel Xeon).", "r²SCAN relaxation of the stack in our DFT code, 10 runs (368 atoms): 179 to 360 s each on 16 vCPUs (AMD EPYC, Intel Xeon)."]}